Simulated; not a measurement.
{"formula": "La7Te", "space_group": "Cmcm", "property": "electric field gradients and quadrupole couplings", "method": {"name": "r²SCAN", "program": "dft", "known_error": "In our tests on 74 crystals, none a known magnet or with a U, 83 quadrupole couplings lay typically 10% from the measured ones, but small ones can be far off, and in four salts with nearly degenerate d orbitals Fe's Mössbauer splittings were mostly 1.6 to 3 times too large."}, "notes": ["The gradients are for atoms at rest. Vzz is the tensor's principal value of largest size. A coupling is the size of eQVzz/h, for the isotope's tabulated quadrupole moment Q (Stone, IAEA, INDC(NDS)-0833, 2021). A site's number counts its element's sites in the structure's order.", "Spin–orbit coupling is left out, which can move the gradients at and beside Te. In our tests it moved some heavy elements' by next to nothing, and Bi's in Bi₂Se₃ by over half."], "caution": "Some of these results are doubtful; see the notes after them.", "values": {"sites": {"La1": {"Vzz_1e21_V_per_m2": -4.59, "asymmetry": 0.12, "Vzz_axis": "along a", "isotope": "139La", "quadrupole_coupling_size_MHz": 22.8, "highest_NQR_line_MHz": 4.89}, "La2": {"Vzz_1e21_V_per_m2": -3.88, "asymmetry": 0.83, "Vzz_axis": "along a", "isotope": "139La", "quadrupole_coupling_size_MHz": 19.3, "highest_NQR_line_MHz": 3.83}, "La3": {"Vzz_1e21_V_per_m2": 11.1, "asymmetry": 0.14, "Vzz_axis": "at 82° to its shortest bond (to Te)", "isotope": "139La", "quadrupole_coupling_size_MHz": 55.2, "highest_NQR_line_MHz": 11.8}, "La4": {"Vzz_1e21_V_per_m2": 6.5, "asymmetry": 0.01, "Vzz_axis": "at 57° to its shortest bond (to Te)", "isotope": "139La", "quadrupole_coupling_size_MHz": 32.4, "highest_NQR_line_MHz": 6.94}, "Te": {"Vzz_1e21_V_per_m2": -9.33, "asymmetry": 0.12}}}, "structure": {"cell": {"a": 4.076, "b": 12.617, "c": 22.995}, "sites": [["La", "4c", 0, 0.0156, 0.25], ["La", "8f", 0, 0.1373, 0.0267], ["La", "8f", 0, 0.2951, 0.6539], ["La", "8f", 0, 0.4311, 0.1094], ["Te", "4c", 0, 0.308, 0.25]], "relaxed_in": "r²SCAN", "starting_structure": "a guess, made by putting other elements into another crystal's structure, and relaxing or resizing it with learned potentials"}, "ground_state": {"method": "r²SCAN", "program": "dft", "energy_above_hull_meV_per_atom": 36, "magnetic_order": "ferrimagnetic", "kind_of_order_is_decided_in_this_method": false}, "notes_on_the_results": {"notes": ["The run for the nuclei lost most of the crystal's weak moments, so its values aren't those of the magnetic state.", "At Te, a coarser mesh of k-points may change the gradient by up to a quarter, or by 0.04 × 10²¹ V/m² where it is small.", "Where the asymmetry is near 1, Vzz's sign and axis say little.", "The remaining notes are on the crystal's structure and ground state.", "The crystal's relaxation moved far from the starting structure.", "Another structure of this formula, one built by analogy with a form of Lu₇Te, in space group Cmcm too but with its atoms arranged differently, lies 8 meV per atom below the crystal.", "The magnetic order is undecided, since a rougher run with opposed spins, which are slight within the atomic spheres, ended near or below parallel spins and wasn't followed up. DFT often gives a metal weak moments that the real one lacks, so this one's may not be real."]}, "run_times": {"this_property": ["r²SCAN single point with electric field gradients, 2 runs (16 atoms, spin-polarised): 6.9 min (384 k-points) and 22 min (192 k-points) on 16 vCPUs."]}}